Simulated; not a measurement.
{"formula": "K2TiSnO4", "space_group": "Pmmn", "property": "effective masses", "method": {"name": "r²SCAN without spin–orbit coupling or phonons, as the bare bands' conductivity masses, averaged over each edge's carriers at 300 K", "program": "The DFT code and BoltzTraP2 26.3.1", "known_error": "In our tests against HSE06 with spin–orbit coupling, r²SCAN's mean masses were 8% off for the electrons of 12 semiconductors and 13% off for the holes of nine, which were mostly too light."}, "notes": ["A carrier's mass is the harmonic mean over directions.", "The distance to the next band is the least at one k-point, among the states within 0.1 eV of the edge.", "Coordinates of k are in the reciprocal axes of the conventional cell.", "The remaining notes are on the crystal's structure and ground state.", "The gap in r²SCAN is typically 20 to 30% too narrow, by our tests."], "structure": {"origin_choice": 2, "cell": {"a": 5.865, "b": 7.889, "c": 6.126}, "sites": [["K", "4e", 0.25, 0.5131, 0.2407], ["Ti", "2a", 0.25, 0.25, 0.6462], ["Sn", "2b", 0.25, 0.75, 0.7705], ["O", "4e", 0.25, 0.0555, 0.7976], ["O", "4f", 0.5028, 0.25, 0.4662]], "relaxed_in": "r²SCAN", "starting_structure": "a calculated one from the Alexandria database"}, "values": {"electron_mass_mₑ": 1.1, "electron_masses_by_direction_mₑ": {"along a": 0.61, "along c": 1.1, "along b": 17}, "electron_density_of_states_mass_mₑ": 3.8, "effective_density_of_conduction_states_at_300_K_per_cm3": 1.8e+20, "conduction_bottom_at": "zone-boundary point k = (0.5, 0.5, 0)", "distance_to_the_next_conduction_band_eV": 0.0, "hole_mass_mₑ": 1.7, "hole_masses_by_direction_mₑ": {"along b": 0.98, "along c": 1.6, "along a": 5.5}, "hole_density_of_states_mass_mₑ": 2.0, "effective_density_of_valence_states_at_300_K_per_cm3": 6.9e+19, "valence_top_at": "zone-boundary point k = (0, 0, 0.5)", "distance_to_the_next_valence_band_eV": 0.32}, "ground_state": {"method": "r²SCAN", "program": "dft", "energy_above_hull_meV_per_atom": 52, "magnetic_order": "none"}, "notes_on_the_results": {"notes": ["Two bands meet at the conduction bottom, to within 5 meV."]}, "run_times": {"this_property": ["r²SCAN single point with band energies, 6 runs (16 atoms, 36 k-points): from 8 s (bands at 45 k-points) to 25 s (bands at 320 k-points) on 16 vCPUs (Intel Xeon), summing to 1.7 min.", "r²SCAN single point with band energies (16 atoms, 36 k-points, bands at 1 k-point): 13 s on 4 vCPUs (Intel Xeon).", "BoltzTraP2, band interpolation and Boltzmann transport (16 atoms, 4 bands, 766 irreducible k-points): 18 s on 4 vCPUs (AMD EPYC).", "Together these used 30 vCPU-minutes."]}}